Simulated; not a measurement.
{"formula": "Sc3Zr3FeBi2", "space_group": "P-62m", "property": "magnetic ordering temperature, exchange couplings and magnons", "method": {"name": "r²SCAN linear response, with a classical Monte Carlo", "program": "The DFT code and UppASD 6.0.2"}, "notes": ["These values belong to the calculated collinear order, which may well not be the real one, and another order would have others.", "The spins are turned slightly, with all the electrons free to relax, and the energy is mapped on E = −Σ J e·e over pairs of unit vectors, so a positive J favours parallel spins.", "The Curie–Weiss temperature is much rougher than an ordering temperature, and can have the wrong sign where couplings compete.", "A coupling's neighbours are the number of such pairs that an atom of its first site has, on average.", "The values leave out spin–orbit coupling.", "The remaining notes are on the crystal's structure and ground state.", "r²SCAN puts the magnetic metals Cr, Fe and Co too low in energy beside many of their compounds, so one that has been made can seem unstable, most of all where that element is among its competing phases.", "r²SCAN can give a metal moments that are too large, or that the real one lacks, and can choose the wrong order."], "caution": "Some of these results are doubtful; see the notes after them.", "structure": {"cell": {"a": 7.783, "c": 3.836}, "sites": [["Sc", "3f", 0.2382, 0, 0], ["Zr", "3g", 0.6139, 0, 0.5], ["Fe", "1b", 0, 0, 0.5], ["Bi", "2c", "1/3", "2/3", 0]], "relaxed_in": "r²SCAN", "starting_structure": "a calculated one from the Open Quantum Materials Database"}, "values": {"curie_temperature_K": 412, "mean_field_temperature_K": 650, "curie_weiss_temperature_K": 650, "model_keeps_the_order": true, "magnon_bandwidth_meV": 256, "mean_spins_by_hirshfeld_partitioning_μB": {"Fe": 2.25}, "chief_couplings": [{"pair": "Fe–Fe", "distance_Å": 3.84, "neighbours": 2, "J_meV": 59.9}, {"pair": "Fe–Fe", "distance_Å": 7.67, "neighbours": 2, "J_meV": 3.1}, {"pair": "Fe–Fe", "distance_Å": 7.78, "neighbours": 6, "J_meV": 1.3}, {"pair": "Fe–Fe", "distance_Å": 8.68, "neighbours": 12, "J_meV": 1.3}, {"pair": "Fe–Fe", "distance_Å": 10.93, "neighbours": 12, "J_meV": 0.9}]}, "ground_state": {"method": "r²SCAN", "program": "dft", "energy_above_hull_meV_per_atom": 111, "magnetic_order": "ferromagnetic"}, "notes_on_the_results": {"notes": ["In this calculation it is a metal. The moments on Sc (0.26 μB) and Zr (0.11 μB) count as induced, and not as spins. Induced moments are by Hirshfeld's partitioning. The spins of Fe are given the atoms' own moments, by Hirshfeld's partitioning, since the DFT code's figure for the moment that turns with each is much smaller, or of the other sign. The magnons depend on that choice, and are rough.", "All of one atom's couplings add up to: Fe +168 meV. The model fades them out between 12 and 24 Å, and each sum is of the faded ones, though the chief couplings are given whole.", "In the model this order is stable against every small turn, so no spiral, canting or other order lies lower.", "The magnons are from linear spin-wave theory without anisotropy, and the stiffness D of ħω = Dq² is 1760 meV Å², the geometric mean of three principal values that run from 1300 to 3100. That is an exchange stiffness A of 4.0 pJ/m. The stiffness is for the crystal's own net moment, which is 0.50 times the sum of the model's spins. But the long waves depend too much on distant couplings for that to be given as a value. The higher magnons would be broadened by the electrons' spin flips.", "The response is on a k-mesh of 637 points, with a smearing of 0.1 eV.", "A metal's distant couplings converge slowly. In our test on 142 metals of up to 16 atoms, by the force theorem, a k-mesh 1.5 times as fine, with the couplings faded out by 36 Å, changed the mean-field temperature by a median 1%. It changed those stiffnesses and magnon speeds that we would give as values by a median 3%, and one in ten by over 14%, and it reversed the order's stability against small turns in 9 of the metals."]}, "run_times": {"this_property": ["r²SCAN single point (9 atoms, 112 k-points, spin-polarised, light settings): 25 s on 4 vCPUs (Intel Xeon).", "r²SCAN single point with exchange couplings (9 atoms, 637 k-points, spin-polarised): 5.7 min on 8 vCPUs (Intel Xeon).", "UppASD, classical Heisenberg Monte Carlo temperature scan with the model's ground state and spin waves (1 spin and 150 couplings per cell, supercells of some thousands of spins): 2.8 min on 2 vCPUs (Intel Xeon).", "Together these used 53 vCPU-minutes."]}}